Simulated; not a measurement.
{"formula": "CaZnGe2", "space_group": "P2_1/m", "property": "orbital make-up of the electronic states", "method": {"name": "r²SCAN, with Löwdin's projections of the states", "program": "our DFT code", "known_error": "In our tests on 61 crystals, our DFT code and VASP agreed within 0.05 eV on a centre and 1 point on a share nine times in ten, but another choice of orbitals often changes a share by 10 to 60% of itself, and typically moves a centre by 0.1 eV, or by 0.3 for an early metal's d and 0.7 for a metal's p."}, "notes": ["Our DFT code projects the states on free atoms' orbitals, made orthogonal by Löwdin's method, and our own script averages over energy, so counts and shares are approximate.", "A shell's centre is the mean energy of the middle 80% of its filled states, over all its element's atoms, and its marks are the means around their 10% and 90% points. Its count includes its share of the bonds, so a formally empty shell has one too.", "In our tests against measurement (in arXiv:1505.05245 and arXiv:2007.11150), r²SCAN put the d states of Zn and Cd 1.6 to 3.2 eV too high.", "Energies are from the Fermi level, and states are counted down to −17 eV. A shell may have gaps between its marks, so its centre is a mean and needn't be a level. Weight in a distant band can pull a mark far out, and the centre too.", "Densities of states are of both spins, and are converged to about 5%, except beside narrow peaks and in dips. Those at the Fermi level are averaged over about 0.1 eV, so beside a steep edge they take in its tail.", "The rest of the states lies in shells that aren't named, such as most elements' outer s, or in no orbital, as between the atoms. Most metals' empty p shells aren't projected on, so their neighbours' counts and shares take in part of that weight.", "The empty d shell of Ca is projected on for the shares, and not for the counts.", "The d shell of Ca is wide enough to take in part of the neighbours' states, so its weight at the Fermi level can be too high."], "values": {"filled_shells": {"Zn 3d": {"electrons_per_atom": 9.9, "centre_eV": -7.95, "lower_mark_eV": -8.3, "upper_mark_eV": -7.5}, "Ge 4s": {"electrons_per_atom": 1.6, "centre_eV": -8.71, "lower_mark_eV": -11.3, "upper_mark_eV": -3.5}, "Ge 4p": {"electrons_per_atom": 3.5, "centre_eV": -3.17, "lower_mark_eV": -7.7, "upper_mark_eV": -0.9}}, "states_at_the_fermi_level_per_eV_per_atom": 0.2, "mean_states_per_eV_per_atom_in_ranges_from_the_fermi_level": {"−1.5 to 0 eV": 0.3, "−0.3 to 0 eV": 0.21, "0 to 0.3 eV": 0.2, "0 to 1.5 eV": 0.29}, "shares_at_the_fermi_level_percent": {"Ge 4p": 62, "Ca 3d": 22, "Ge 4s": 6, "Zn 3d": 1, "the rest": 10}, "states_at_the_fermi_level_per_eV_per_atom_of_its_element": {"Ca 3d": 0.17, "Zn 3d": 0.009, "Ge 4s": 0.022, "Ge 4p": 0.24}}, "structure": {"cell": {"a": 4.599, "b": 4.051, "c": 9.169, "beta": 105.16}, "sites": [["Ca", "2e", 0.0849, 0.25, 0.2045], ["Zn", "2e", 0.3176, 0.25, 0.6581], ["Ge", "2e", 0.5439, 0.25, 0.9286], ["Ge", "2e", 0.7451, 0.25, 0.5097]], "relaxed_in": "r²SCAN", "starting_structure": "a calculated one from the Alexandria database"}, "ground_state": {"method": "r²SCAN", "program": "our DFT code", "energy_above_hull_meV_per_atom": 65, "magnetic_order": "none"}, "notes_on_the_results": {"notes": ["Within 1.5 eV of the Fermi level the density of states, per eV and atom and averaged over about 0.1 eV, is highest (0.63) at +1.45 eV. Within 1.5 eV of the Fermi level it is lowest (0.19) at +0.65 eV."]}, "run_times": {"this_property": ["Our DFT code, r²SCAN single point with density of states, 2 runs (8 atoms, 288 k-points, 1,920-point k-mesh for the density of states): 28 to 31 s each on 16 vCPUs (AMD EPYC).", "Of these, the runs added for the analysis of the shells (methods run: r²SCAN) used 8.3 vCPU-minutes.", "Of these, the runs added for the analysis of the Fermi level (methods run: r²SCAN) used 7.5 vCPU-minutes.", "A calculation may also rest on runs that weren't added for it."]}}